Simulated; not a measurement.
{"formula": "K2ZnBr4", "space_group": "P2_1", "property": "lattice thermal conductivity", "of": {"temperature_K": 600}, "method": {"name": "the phonons' Boltzmann equation with three-phonon, four-phonon and isotope scattering, and wave-like tunnelling between branches, on forces from r²SCAN+rVV10", "program": "The DFT code, phono3py 4.13 and FourPhonon 1.3, with our own scripts for the force constants", "known_error": "In our tests near 300 K, some in PBEsol, crystals that were too anharmonic for this method or had imaginary modes came out at 0.3 to 4 times the measured value."}, "notes": ["An element's sites are numbered in the order in which the structure lists them.", "Wavevectors q are in the reciprocal axes of the conventional cell.", "The remaining notes are on the crystal's structure and ground state.", "The gap of a halide in r²SCAN+rVV10 is typically 25 to 35% too narrow, by our tests."], "caution": "Some of these results are doubtful; see the notes after them.", "values": {"conductivity_W_per_m_K": null}, "structure": {"cell": {"a": 7.167, "b": 7.399, "c": 8.934, "beta": 108.71}, "sites": [["K", "2a", 0.2124, 0, 0.05], ["K", "2a", 0.2704, -0.0021, 0.571], ["Zn", "2a", 0.2189, 0.5308, 0.7961], ["Br", "2a", 0.0181, 0.2634, 0.7427], ["Br", "2a", 0.0241, 0.2702, 0.2703], ["Br", "2a", 0.4006, 0.5582, 0.073], ["Br", "2a", 0.419, 0.5506, 0.6272]], "relaxed_in": "r²SCAN+rVV10", "starting_structure": "a measured one from the Crystallography Open Database"}, "ground_state": {"method": "r²SCAN+rVV10", "program": "dft", "energy_above_hull_meV_per_atom": 0, "magnetic_order": "none"}, "notes_on_the_results": {"notes": ["The conductivity isn't settled, since in displacements as large as thermal motion's at 600 K the cubic forces are 41.3% of the harmonic ones, and we trust force constants of the lattice at rest only up to 30%. The fitted force constants give no imaginary phonon.", "Its phonons' widths are on average 30.1% of their frequencies, counting none as over 100%, where we trust this perturbation theory only up to 8%. Without four-phonon scattering, whose calculated rates are unsure once they are so high, the mean width would be 16.6%. The solution itself came to 0.24 W/(m K), as a mean over directions. That and the figures below may be far off, and count as no values. In our tests, crystals that were too anharmonic mostly came out at 0.4 to 0.9 times their measured conductivities, but CuI at 4 times. The force constants were fitted to the forces in 142 randomly displaced supercells, with Born charges found by perturbation theory with r²SCAN.", "By direction, the solution came to 0.25 W/(m K) along a, 0.22 along b and 0.26 along c.", "The heat capacity is 1.28 MJ/(m³ K). In displacements as large as classical thermal motion's, the cubic forces are 41% of the harmonic ones. The strongest bonds set that figure, which says little of a loosely held atom. Over all the modes, most of which carry little heat, the phonons' widths are on average 30.1% of their frequencies, and would be 16.6% without four-phonon scattering. Four-phonon collisions make 33% of the scattering of those that carry the heat.", "Half of the heat is carried by phonons below 17 cm⁻¹, and nine tenths below 68, in a spectrum that reaches 240 and whose widest gap runs from 149 to 177. Half is carried by free paths of over 3.9 nm, in modes that hold 0.41% of the heat capacity. Half is carried by phonons that are faster than 1.4 km/s, and half by those that live longer than 2.5 ps. These medians follow whichever modes still carry the heat, so more scattering can raise them.", "By frequency, in steps of 20 cm⁻¹ from zero, the shares of the heat are 61, 21, 6, 3, 3 and 1%, with 4% above 120. By branch, counted from the lowest at each wavevector, the first 6 carry 30, 26, 23, 1, 2 and 1%, and the other 36 together 17%.", "These are the 8 modes with the largest shares of the heat on this mesh of 567 wavevectors, each with its number of equivalent wavevectors, its frequency, speed and lifetime, and their joint share: branch 2 at q = (0, 0, 1/7), ×2, 9 cm⁻¹, 2.4 km/s, 8.4 ps, 3.7%; branch 3 at q = (1/9, 0, 0), ×2, 13 cm⁻¹, 2.3 km/s, 9.2 ps, 3.7%; branch 3 at q = (0, 1/9, 0), ×2, 13 cm⁻¹, 2.5 km/s, 7.8 ps, 3.4%; branch 1 at q = (0, 1/9, 1/7), ×4, 10 cm⁻¹, 1.6 km/s, 7.7 ps, 2.5%; branch 1 at q = (1/9, 0, −1/7), ×2, 7 cm⁻¹, 1.7 km/s, 9.2 ps, 2.2%; branch 2 at q = (0, 1/9, 0), ×2, 7 cm⁻¹, 1.4 km/s, 15 ps, 2.2%; branch 3 at q = (0, 0, 1/7), ×2, 15 cm⁻¹, 2.8 km/s, 3.3 ps, 2.1%; branch 3 at q = (1/9, 0, −1/7), ×2, 19 cm⁻¹, 2.9 km/s, 3.1 ps, 2.0%. The modes nearest Γ also stand for the longer waves that the mesh misses, so their shares, and those of the lowest frequencies, depend on the mesh. The four-phonon rates are sampled at random, so the lifetime and share of a mode that is scattered mostly that way can be far off.", "It would be 18% higher without four-phonon scattering, the same with one isotope of each element, and the same by relaxation times, which treat every collision as resisting the flow. Tunnelling between modes gives 68% of it, or 0.17 W/(m K), which is left out of the shares of the heat above. Our own correction for the longest sound waves, which phono3py's mesh samples poorly, gives 5% of the conductivity. In grains of 100 nm, whose walls scatter every phonon, it is 0.24 W/(m K), or 100% as much. That includes 0.17 W/(m K) of tunnelling, which was calculated again with the walls' scattering added to the modes' widths. Of the heat in those grains, tunnelling aside, half is carried below 18 cm⁻¹ and nine tenths below 72, and the lowest three branches carry 77%. With tunnelling, the conductivity within such a grain is 0.24 W/(m K) along a, 0.22 along b and 0.26 along c. Tunnelling isn't calculated again for the mean values without four-phonon scattering and with one isotope of each element, but is held at 0.17 W/(m K).", "By the fitted force constants, the lowest optical mode at Γ is 34 cm⁻¹, with 80% of its kinetic energy on Br (38% on Br3 and 25% on Br1) and 18% on K; and the lowest mode of the waves that double the cell, at q = (1/2, 0, 1/2), is 12 cm⁻¹, with 67% of its kinetic energy on Br (22% on Br3 and 17% on Br1), 17% on K and 16% on Zn. Under 40 cm⁻¹ the fit can be off by tens of cm⁻¹, and can hide a weak instability. A mode can be low because its atoms are heavy, so these shares needn't show which atom is held most loosely.", "At 600 K its phonons are strongly damped. Heat then also shifts their frequencies, which is left out, and can change the value by a third or more.", "In its harmonic spectrum, by frozen waves, a mode at Γ or on the zone's boundary is too soft, beside the calculation's noise, to be sure of its frequency or that it's real."]}, "run_times": {"this_property": ["Drawing of randomly displaced supercells: 1 s on 4 vCPUs (AMD EPYC).", "r²SCAN+rVV10 single point, 146 runs: from 6 s (42 atoms, 4 k-points) to 21 s (70 atoms, 6 k-points) on 16 vCPUs (AMD EPYC), summing to 25 min.", "r²SCAN DFPT permittivity and Born charges with their ground state (14 atoms, 24 k-points, further k-points of its own for the field's response): 23 s on 16 vCPUs (AMD EPYC).", "phono3py and FourPhonon, phonon Boltzmann transport with three-phonon scattering and randomly sampled four-phonon processes, after a fit of force constants to given forces (14 atoms, 567 three-phonon q-points): 7.6 min on 16 vCPUs (AMD EPYC).", "Together these used 8.8 vCPU-hours."]}}